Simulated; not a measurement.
{"formula": "Sc11Mg9Zn4", "space_group": "Cmmm", "property": "orbital make-up of the electronic states", "method": {"name": "r²SCAN, with Löwdin's projections of the states", "program": "our DFT code", "known_error": "In our tests on 61 crystals, our DFT code and VASP agreed within 0.05 eV on a centre and 1 point on a share nine times in ten, but another choice of orbitals often changes a share by 10 to 60% of itself, and typically moves a centre by 0.1 eV, or by 0.3 for an early metal's d and 0.7 for a metal's p."}, "notes": ["Our DFT code projects the states on free atoms' orbitals, made orthogonal by Löwdin's method, and our own script averages over energy, so counts and shares are approximate.", "A shell's centre is the mean energy of the middle 80% of its filled states, over all its element's atoms, and its marks are the means around their 10% and 90% points. Its count includes its share of the bonds, so a formally empty shell has one too.", "In our tests against measurement (in arXiv:1505.05245 and arXiv:2007.11150), r²SCAN put the d states of Zn and Cd 1.6 to 3.2 eV too high.", "Energies are from the Fermi level, and states are counted down to −17 eV. A shell may have gaps between its marks, so its centre is a mean and needn't be a level. Weight in a distant band can pull a mark far out, and the centre too.", "Densities of states are of both spins, and are converged to about 5%, except beside narrow peaks and in dips. Those at the Fermi level are averaged over about 0.1 eV, so beside a steep edge they take in its tail.", "The rest of the states lies in shells that aren't named, such as most elements' outer s, or in no orbital, as between the atoms. Most metals' empty p shells aren't projected on, so their neighbours' counts and shares take in part of that weight.", "The d shell of Sc is wide enough to take in part of the neighbours' states, so its weight in the filled states and at the Fermi level can be too high."], "caution": "The crystal's structure or ground state is in some doubt; see the notes after the results.", "values": {"filled_shells": {"Sc 3d": {"electrons_per_atom": 2.1, "centre_eV": -1.06, "lower_mark_eV": -3.1, "upper_mark_eV": -0.2}, "Zn 3d": {"electrons_per_atom": 9.9, "centre_eV": -7.3, "lower_mark_eV": -7.4, "upper_mark_eV": -7.2}}, "states_at_the_fermi_level_per_eV_per_atom": 0.81, "mean_states_per_eV_per_atom_in_ranges_from_the_fermi_level": {"−1.5 to 0 eV": 0.75, "−0.3 to 0 eV": 0.9, "0 to 0.3 eV": 0.79, "0 to 1.5 eV": 0.93}, "shares_at_the_fermi_level_percent": {"Sc 3d": 75, "the rest": 25}, "states_at_the_fermi_level_per_eV_per_atom_of_its_element": {"Sc 3d": 1.32, "Zn 3d": 0.017}}, "structure": {"cell": {"a": 14.075, "b": 21.165, "c": 3.51}, "sites": [["Sc", "2a", 0, 0, 0], ["Sc", "4g", 0.2953, 0, 0], ["Sc", "4i", 0, 0.1577, 0], ["Sc", "4i", 0, 0.3634, 0], ["Sc", "8p", 0.2449, 0.1702, 0], ["Mg", "2c", 0.5, 0, 0.5], ["Mg", "8q", 0.1106, 0.2575, 0.5], ["Mg", "8q", 0.1401, 0.0746, 0.5], ["Zn", "8q", 0.1456, 0.4026, 0.5]], "relaxed_in": "r²SCAN", "starting_structure": "a calculated one from the Alexandria database"}, "ground_state": {"method": "r²SCAN", "program": "our DFT code", "energy_above_hull_meV_per_atom": 19, "magnetic_order": "ferromagnetic", "kind_of_order_is_decided_in_this_method": false}, "notes_on_the_results": {"notes": ["Within 1.5 eV of the Fermi level the density of states, per eV and atom and averaged over about 0.1 eV, is highest (1.31) at +1.40 eV. Within 1.5 eV of the Fermi level it is lowest (0.44) at the lower end of that range.", "The remaining notes are on the crystal's structure and ground state.", "The magnetic order is undecided, since the lowest states are too close to rank with confidence. DFT often gives a metal weak moments that the real one lacks, so this one's may not be real."]}, "run_times": {"this_property": ["Our DFT code, r²SCAN single point with density of states, 2 runs (24 atoms, 684-point k-mesh for the density of states, spin-polarised): 10 min (90 k-points) and 17 min (375 k-points) on 16 vCPUs (Intel Xeon)."]}}